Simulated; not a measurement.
{"formula": "MgTeO3", "space_group": "Pnma", "property": "band gap", "method": {"name": "HSE06, without phonons or spin–orbit coupling, but for the values that name the coupling", "program": "dft", "known_error": "In our tests on crystals other than halides to which it gave 4 to 6 eV, HSE06 missed 14 measured band gaps by 0.4 eV on average, nearly always too narrow, and 28 edges of absorption by as much, either way."}, "notes": ["HSE06's band edges were sought on its k-mesh, at points where the ground state's bands lie at or near their edges, and where its own levels pointed to a narrower gap. So a place that symmetry doesn't fix is usually taken from those bands, and is only rough.", "The change that spin–orbit coupling makes to the gap is from HSE06 made self-consistent with it.", "Coordinates of k are in the reciprocal axes of the conventional cell."], "structure": {"cell": {"a": 5.892, "b": 7.998, "c": 5.805}, "sites": [["Mg", "4a", 0, 0, 0], ["Te", "4c", 0.1266, 0.25, 0.4505], ["O", "4c", 0.4234, 0.25, 0.5778], ["O", "8d", 0.2165, 0.0653, 0.2685]], "relaxed_in": "r²SCAN", "starting_structure": "a calculated one from the Alexandria database"}, "values": {"band_gap_eV": 4.74, "gap_type": "indirect", "valence_top_at": "near k = (0, 0, 0.4)", "conduction_bottom_at": "zone-boundary point k = (0, 0.5, 0.5)", "least_direct_gap_eV": 4.79, "least_direct_gap_at": "zone-boundary point k = (0, 0.5, 0.5)", "band_gap_with_spin_orbit_eV": 4.72, "least_direct_gap_with_spin_orbit_eV": 4.76}, "ground_state": {"method": "r²SCAN", "program": "dft", "energy_above_hull_meV_per_atom": 64, "band_gap_eV": 3.84, "band_gap_with_spin_orbit_eV": 3.81, "magnetic_order": "none"}, "run_times": {"this_property": ["HSE06 single point with band energies, 2 runs (20 atoms): 15 s (3×3×3 k-mesh, bands at 2 k-points) and 19 s (24 k-points, bands at 7 k-points) on 16 vCPUs (AMD EPYC).", "HSE06+SOC single point with band energies (20 atoms, 3×3×3 k-mesh, bands at 2 k-points): 78 s on 32 vCPUs (AMD EPYC).", "Together these used 51 vCPU-minutes."]}}